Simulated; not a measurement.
{"formula": "ZrI3", "space_group": "P6_3/mcm", "property": "relaxed structure and ground state", "method": {"name": "revPBE+D3", "program": "dft", "in_general": "The crystal is relaxed with density functional theory in a plane-wave PAW code, using revPBE+D3, with spin. That is revPBE, a GGA functional, with the D3(BJ) correction for dispersion forces. DFT starts from a learned potential's guess (PET-MAD or PET-OMat) where that lies near the starting structure, and from the starting structure too where the guess goes far. A few collinear magnetic orders are tried wherever a moment survives, and the relaxation keeps the starting symmetry unless such an order lowers it. All this is at 0 K, for perfectly ordered crystals, without zero-point energy, spin–orbit coupling or a Hubbard U.", "caveats": ["An early structure has it in P6₃/mcm. This is the later one, in Pmmn, with Zr in pairs."]}, "values": {"volume_Å3_per_atom": 35.37, "density_g_per_cm3": 5.54, "formation_energy_eV_per_atom": -0.932, "band_gap_eV": 0.0, "magnetic_order": "none"}, "structure": {"cell": {"a": 7.117, "c": 6.452}, "sites": [["Zr", "2b", 0, 0, 0], ["I", "6g", 0.339, 0, 0.25]], "relaxed_in": "revPBE+D3", "starting_structure": "a calculated one from the Materials Project", "before_relaxation": {"space_group": "Pmmn", "origin_choice": 2, "cell": {"a": 6.68, "b": 13.194, "c": 7.6}, "sites": [["Zr", "4f", 0.0178, 0.25, 0.2469], ["I", "2a", 0.25, 0.25, 0.9266], ["I", "2b", 0.25, 0.75, 0.4424], ["I", "4e", 0.25, 0.0904, 0.4076], ["I", "4e", 0.25, 0.595, 0.9081]]}}, "notes_on_the_results": {"notes": ["Relaxed ZrI₃: space group P6_3/mcm, 8 atoms in the primitive cell, 35.37 Å³ per atom, 5.54 g/cm³", "The crystal began in space group Pmmn with 16 atoms in the primitive cell, and ended within 0.03 Å of this higher symmetry.", "Neighbours: Zr has 6 I at 2.90 Å and 2 Zr at 3.23 Å [ZrI₆ octahedron]. I has 2 Zr at 2.90 Å (68° apart).", "The strongest bonds, judged by their lengths, form chains, and the shortest contact between those is I–I at 3.96 Å.", "Formation energy: −0.932 eV per atom, from hcp Zr (space group P6_3/mmc) and solid I₂ (space group Cmce).", "Magnetism: no moments. No lower state came from starting with parallel or opposed spins.", "Band gap (revPBE+D3): none, so it is a metal. The density of states at the Fermi level, averaged over about 0.1 eV, is 0.42 per eV per atom."]}, "run_times": {"this_calculation": ["The learned potential PET-MAD, first guess at the structure, which DFT may not use (16 atoms): 13 s on 4 vCPUs (AMD EPYC).", "revPBE+D3 single point, 26 runs: from 3 s (8 atoms, 80 k-points, light settings) to 36 s (16 atoms, 18 k-points, spin-polarised) on 4 vCPUs (AMD EPYC), summing to 4.8 min.", "revPBE+D3 relaxation, 3 runs (16 atoms): from 11 s (36 k-points, 9 steps) to 18 s (180 k-points, 4 steps) on 16 vCPUs (AMD EPYC), summing to 44 s.", "revPBE+D3 relaxation, 2 runs (8 atoms): 13 s (162 k-points, 7 steps) and 14 s (392 k-points, 5 steps) on 4 vCPUs (AMD EPYC).", "revPBE+D3 single point with band energies (8 atoms, 6×6×6 k-mesh, bands at 84 k-points): 10 s on 4 vCPUs (AMD EPYC).", "s-dftd3, D3 dispersion energies at several volumes (8 atoms): 1 s on 4 vCPUs (AMD EPYC).", "Together these used 34 vCPU-minutes."]}}